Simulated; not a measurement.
{"formula": "Ca2RhVO6", "space_group": "P2_1/c", "property": "Bader charges", "method": {"name": "r²SCAN, with Bader's analysis of the density", "program": "our DFT code", "known_error": "In our tests on over 100 crystals, our DFT code's and VASP's mean charges of an element differed by 0.01 e in the median, and by about 0.3 e at most, in perchlorates, where our DFT code's match a calculation with all the electrons."}, "notes": ["A Bader charge is not an oxidation state: in a salt it's usually smaller, and in an alloy it also counts how the atoms share the space.", "Our own script averages the atoms' charges, and gives any maximum of the density on a bond between two like atoms of a non-metal or metalloid to those atoms."], "caution": "The crystal's structure or ground state is in some doubt; see the notes after the results.", "structure": {"cell": {"a": 5.304, "b": 5.432, "c": 9.218, "beta": 124.94}, "sites": [["Ca", "4e", 0.2372, 0.0518, 0.7489], ["Rh", "2a", 0, 0, 0], ["V", "2d", 0.5, 0, 0.5], ["O", "4e", 0.1717, 0.1963, 0.4588], ["O", "4e", 0.2617, 0.7158, 0.4557], ["O", "4e", 0.3425, 0.0188, 0.2596]], "relaxed_in": "r²SCAN", "starting_structure": "a calculated one from the Alexandria database"}, "values": {"mean_charges_e": {"Ca": 1.61, "Rh": 1.45, "V": 2.32, "O": -1.16}, "mean_basin_volumes_Å3": {"Ca": 11.0, "Rh": 11.2, "V": 6.2, "O": 11.6}}, "ground_state": {"method": "r²SCAN", "program": "our DFT code", "energy_above_hull_meV_per_atom": 62, "magnetic_order": "none"}, "notes_on_the_results": {"notes": ["The remaining notes are on the crystal's structure and ground state.", "In our tests on compounds of Rh, Ir, Pd, Pt or Au with oxygen or a halogen, so narrow a gap in r²SCAN was typically 45 to 65% narrower than HSE06's, which may itself be too wide."]}, "run_times": {"this_property": ["Our DFT code, r²SCAN single point with Bader charges (20 atoms, 200 k-points): 13 s on 16 vCPUs (AMD EPYC)."]}}